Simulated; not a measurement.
{"formula": "NpTaO6", "space_group": "C2/m", "property": "Mössbauer parameters", "of": {"nucleus": "237Np"}, "method": {"name": "r²SCAN", "program": "dft", "known_error": "In our tests its isomer shifts missed 6 measured ones by 6 mm/s on average, of a range of 92."}, "notes": ["The parameters are for atoms at rest. They are calculated with harder PAW data than usual. Velocities are for the γ ray of 59.54 keV. The coupling is eQVzz, for the ground level's tabulated quadrupole moment Q of +3886 mb (Stone, IAEA, INDC(NDS)-0833, 2021).", "The isomer shift is against NpAl₂, from the density at the nucleus by a straight line that is fitted to the measured shifts of 6 sites. So few sites, of which only one is in a metal, make the known error itself unsure. The one of Np(VI) was missed by 16 mm/s when it was left out of the fit. We haven't compared this nucleus's calculated couplings with measured ones.", "Spin–orbit coupling is left out, which can move the gradients at and beside Np and Ta. In our tests it moved some heavy elements' by next to nothing, and Bi's in Bi₂Se₃ by over half.", "The remaining notes are on the crystal's structure and ground state.", "Where empty 5f levels set the gap, that in r²SCAN can be far narrower than a hybrid functional's, and we haven't tested it against measurement.", "With spin–orbit coupling a gap in r²SCAN is usually too narrow, so it needn't be nearer the real one than the gap without."], "structure": {"cell": {"a": 9.51, "b": 5.616, "c": 5.493, "beta": 125.21}, "sites": [["Np", "2a", 0, 0, 0], ["Ta", "2d", 0, 0.5, 0.5], ["O", "4i", 0.252, 0, 0.1748], ["O", "8j", 0.0389, 0.252, 0.2912]], "relaxed_in": "r²SCAN", "starting_structure": "a calculated one from the Alexandria database"}, "values": {"sites": {"Np": {"isomer_shift_mm_per_s": -84, "quadrupole_coupling_mm_per_s": 5.64, "Vzz_1e21_V_per_m2": 2.88, "asymmetry": 0.21, "Vzz_axis": "towards a neighbouring O"}}}, "ground_state": {"method": "r²SCAN", "program": "dft", "energy_above_hull_meV_per_atom": 128, "magnetic_order": "none"}, "run_times": {"this_property": ["r²SCAN single point with electric field gradients (8 atoms, 300 k-points, 800 eV cutoff): 47 s on 4 vCPUs (Intel Xeon)."]}}